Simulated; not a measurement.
{"formula": "Fe2ZnAl", "space_group": "Cmmm", "property": "relaxed structure and formation energy", "method": {"name": "r²SCAN", "program": "dft", "known_error": "On magnetic metals in our tests, it missed measured formation enthalpies by 0.08 eV per atom and volumes by 2% on average. Its competing phases and elements may have used any of our builds. Put on one zero, their energies agreed within 0.13 meV per atom in nine of ten, but about one magnetic run in fifty ended in another state."}, "notes": ["A learned potential took the relaxation's first steps, and DFT finished it. No distortion of lower symmetry was looked for, except any that an order of spins or orbitals brings, so the crystal may be unstable against one.", "The hull is built from a list of measured and predicted phases of these elements, in the same method. Most of those were relaxed by a learned potential and then loosely by DFT, which in a few left the potential's cell as it was.", "In our tests the cohesive energies of 22 transition metals missed by 0.4 eV per atom on average, and a compound carries its elements' errors in proportion.", "The states at the Fermi level are averaged over about 0.1 eV.", "The formation energy is relative to ferromagnetic bcc Fe, hcp Zn and fcc Al.", "Our list of phases has no other structure of this formula, so none was compared.", "r²SCAN puts the magnetic metals Cr, Fe and Co too low in energy beside many of their compounds, so one that has been made can seem unstable, most of all where that element is among its competing phases. In our tests, the formation energies of CoSb, Co₂P, Zr₂Co, HfCo₂, FeGe, FeSi and Cr₃Si lay about 0.1 to 0.2 eV per atom above measured ones, but those of Pt's alloys with Cr or Fe (CrPt₃, FePt, FePt₃ and Fe₃Pt) lay about as far below.", "r²SCAN can give a metal moments that are too large, or that the real one lacks, and can choose the wrong order."], "structure": {"cell": {"a": 3.565, "b": 3.738, "c": 7.606}, "sites": [["Fe", "4k", 0, 0, 0.2532], ["Zn", "2b", 0.5, 0, 0], ["Al", "2c", 0.5, 0, 0.5]], "relaxed_in": "r²SCAN", "before_relaxation": {"source": "a calculated one from the Alexandria database", "space_group": "Cmmm", "cell": {"a": 3.595, "b": 3.763, "c": 7.492}, "sites": [["Fe", "4k", 0, 0, 0.2547], ["Zn", "2b", 0.5, 0, 0], ["Al", "2c", 0.5, 0, 0.5]]}}, "values": {"formation_energy_eV_per_atom": -0.121, "energy_above_hull_meV_per_atom": 49, "cohesive_energy_eV_per_atom": 3.72, "band_gap_eV": 0.0, "states_at_fermi_level_per_eV_per_atom": 0.49, "unenhanced_sommerfeld_coefficient_mJ_per_K2_per_mol_of_atoms": 1.14, "density_g_per_cm3": 6.69, "volume_Å3_per_atom": 12.67, "magnetic_order": "antiferromagnetic", "kind_of_order_is_decided_in_this_method": true, "net_moment_μB_per_formula_unit": 0.0, "dimensions_of_bonding": 3, "is_polar": false, "nearest_neighbours_Å": {"Al–Al": 2.58, "Fe–Fe": 2.58, "Zn–Zn": 2.58}, "neighbours": {"Fe": "4 Fe at 2.58 Å, 4 Al (2 at 2.59 and 2 at 2.65 Å) and 4 Zn (2 at 2.62 and 2 at 2.68 Å) [cuboctahedron]", "Zn": "4 Zn at 2.58 Å and 8 Fe (4 at 2.62 and 4 at 2.68 Å) [cuboctahedron]", "Al": "4 Al at 2.58 Å and 8 Fe (4 at 2.59 and 4 at 2.65 Å) [cuboctahedron]"}, "shortest_distances_of_other_pairs_Å": {"Zn–Al": 3.8}, "lowest_mixture_of_other_formulas": [{"formula": "Fe2Al", "space_group": "P-3m1", "share_of_atoms": 0.75, "formation_energy_eV_per_atom": -0.227, "structure_is_from": "Alexandria"}, {"formula": "Zn", "share_of_atoms": 0.25}], "energy_above_that_mixture_meV_per_atom": 49}, "run_times": {"relaxation_and_ground_state": ["The learned potential PET-OMat, first guess at the structure, which DFT may not use (4 atoms): 9 s on 4 vCPUs (Intel Xeon).", "r²SCAN single point, 12 runs: from 4 s (4 atoms, 216 k-points, spin-polarised) to 17 s (8 atoms, 484 k-points, spin-polarised, light settings) on 4 vCPUs (Intel Xeon), summing to 2.2 min.", "r²SCAN single point, 4 runs (8 atoms, spin-polarised, light settings): from 4 s (486 k-points) to 7 s (432 k-points) on 16 vCPUs, summing to 22 s.", "r²SCAN relaxation, 8 runs (spin-polarised): from 5 s (8 atoms, 392 k-points, 4 steps) to 39 s (4 atoms, 3,888 k-points, 6 steps) on 16 vCPUs, summing to 1.9 min.", "r²SCAN single point (8 atoms, 512 k-points, spin-polarised, light settings): 34 s on 4 vCPUs (Intel Xeon).", "r²SCAN single point with band energies (8 atoms, 1,944 k-points, bands at 378 k-points, spin-polarised): 15 s on 16 vCPUs (Intel Xeon).", "Together these used 51 vCPU-minutes."]}}